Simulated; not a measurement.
{"formula": "Sc4CoIn", "space_group": "Immm", "property": "magnetic ground state among collinear orders", "method": {"name": "r²SCAN", "program": "dft", "known_error": "On metals of V to Ni other than oxides and halides in our tests, it told rightly whether a magnet has a net moment or is an antiferromagnet in 82 of 96, made strong magnets' net moments 14% too large on average, and gave moments to 13 of 22 that have no magnetic order. Its competing phases and elements may have used any of our builds. Put on one zero, their energies agreed within 0.13 meV per atom in nine of ten, but about one magnetic run in fifty ended in another state."}, "notes": ["The moments are spins alone, and a site's is that within a sphere whose radius is about 0.4 of its atom's shortest bond.", "A label such as Sc3 counts that element's sites, in the structure's order.", "r²SCAN puts the magnetic metals Cr, Fe and Co too low in energy beside many of their compounds, so one that has been made can seem unstable, most of all where that element is among its competing phases.", "Plain r²SCAN's moments in the antiferromagnetic metals that we tested were about right where the measured ones are large, but 1 to 2 μB too high where those are about 2 μB or less. Plain r²SCAN also gives moments, small or large, to many metals that have no magnetic order."], "caution": "Some of these results are doubtful; see the notes after them.", "structure": {"cell": {"a": 5.353, "b": 6.683, "c": 14.28}, "sites": [["Sc", "4g", 0, 0.2888, 0], ["Sc", "4i", 0, 0, 0.1749], ["Sc", "8l", 0, 0.2589, 0.3829], ["Co", "4e", 0.2598, 0, 0], ["In", "4j", 0.5, 0, 0.3051]], "relaxed_in": "r²SCAN", "starting_structure": "a calculated one from the Alexandria database"}, "values": {"magnetic_order": "antiferromagnetic", "kind_of_order_is_decided_in_this_method": true, "net_moment_μB_per_formula_unit": 0.0, "site_moments_μB": {"Sc3": [0.11, -0.11], "Co": [0.21, -0.21]}, "list_of_orders": [{"order": "Co opposed to Sc (spins opposed in all of the Co–Sc pairs at 2.54 Å and none of the Co–Co pairs at 2.68 Å) (0.2 μB on Sc and 0.4 μB on Co)", "energy_meV_per_magnetic_atom": 0}, {"order": "another order (0.3 μB on Co)", "energy_meV_per_magnetic_atom": 1.1}, {"order": "spins opposed in half of the Co–Co pairs at 2.68 Å", "energy_meV_per_magnetic_atom": 2.0}]}, "ground_state": {"method": "r²SCAN", "program": "dft", "energy_above_hull_meV_per_atom": 18}, "notes_on_the_results": {"notes": ["By their coarse meshes of k-points, the list's energies can be several meV off.", "The crystal's relaxation began in space group C2/c with 12 atoms in the primitive cell, and ended within 0.03 Å of the higher symmetry of space group Immm.", "Spins are parallel out to 2.57 Å, and opposed in all of the Co–Sc3 pairs at 2.65 Å and in all of the Co–Co pairs at 2.78 Å. DFT often gives a metal weak moments that the real one lacks, so this one's may not be real.", "This is the lowest state found from 19 collinear starts. The list's distances and energies, per magnetic atom, are from rougher runs with fewer k-points, on one structure from earlier in the search, far from the final one. The order that ends lowest has all of Co–Sc at 2.54 Å and half of Co–Co at 2.68 Å opposed. With the two compared states relaxed and with the full k-points, this state lies 90 meV per magnetic atom below the state whose large Co spins are parallel. The atoms that count as magnetic here are half of the Sc and all of the Co.", "This order ends lower than any in the list, after a relaxation that strains the crystal by up to 16.1% and shifts atoms by up to 0.60 Å.", "This order's structure is far from that of the state with which it's compared, and no relaxation from it ended with parallel spins, so their difference needn't be a coupling of the spins."]}}